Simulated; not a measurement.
{"formula": "V2MoAl", "space_group": "P4/mmm", "property": "magnetocrystalline anisotropy and orbital moments", "method": {"name": "r²SCAN with spin–orbit coupling, in the projected form, by second variation, summed by tetrahedra, without the spins' canting", "program": "dft", "known_error": "On 20 ferromagnetic metals in our tests, given their measured structures and orders, it had the measured easy direction for 16 and the anisotropy constant within a factor of two for 10, but another order can reverse its sign. r²SCAN has no unique form for spins that can tilt. On 60 random magnets with small cells, in the DFT code but with smearing, older PAW data and coarser k-meshes, the spin–orbit part in its multicollinear form, which we trust less, differed from the projected form's by a median of 21%, and had the other sign for 6."}, "notes": ["The anisotropy is for 0 K, and includes the dipolar energy. We haven't tested the orbital moments against measurements.", "The remaining notes are on the crystal's structure and ground state.", "r²SCAN can give a metal moments that are too large, or that the real one lacks, and can choose the wrong order."], "structure": {"cell": {"a": 4.23, "c": 3.214}, "sites": [["V", "2e", 0, 0.5, 0.5], ["Mo", "1a", 0, 0, 0], ["Al", "1c", 0.5, 0.5, 0]], "relaxed_in": "r²SCAN", "starting_structure": "a calculated one from the Alexandria database"}, "values": {"anisotropy_constant_MJ_per_m3": 0.2, "anisotropy_energy_meV_per_magnetic_atom": 0.036, "easy_axis": "c", "direction_is_clear_of_the_k_point_error": true, "orbital_moments_μB": {"spins along c": {"V": -0.026}, "spins along a": {"V": -0.019}}}, "ground_state": {"method": "r²SCAN", "program": "dft", "energy_above_hull_meV_per_atom": 54, "magnetic_order": "antiferromagnetic"}, "notes_on_the_results": {"notes": ["In the calculated order, spins are opposed in all of the V–V pairs at 2.99 Å and in all at 3.21 Å. The real crystal's pattern can be another.", "Spin–orbit coupling is added to the collinear state by second variation. In r²SCAN the spin moments within atomic spheres are V ±1.15 μB.", "The easy axis is c. Spins at right angles to it, along a, cost 0.0359 meV per magnetic atom more, so K = 0.200 MJ/m³, to within about 0.043 from the k-points and how they are summed.", "In meV per magnetic atom, the energy along a less that along c is made of +0.0179 from spin–orbit coupling in second variation with smearing, +0.0154 from removing the smearing and +0.0026 from the dipolar fields between the atoms (without a sample's shape). Half the change in each element's spin–orbit energy is V −0.0055, Mo +0.0266, Al +0.0005. That splits what two elements cause together equally between them, and would add up to the first part if second order were exact. The shares leave out what removing the smearing adds, so they are at best a rough guide to which element causes the anisotropy.", "Orbital moments are means over a site's atoms, projected on orthogonalised (Löwdin) atomic orbitals, in second variation, and positive where parallel to the atom's spin.", "The dipolar part is summed over the spin density of the run without spin–orbit coupling. It leaves out each atom's field on itself, taking an atom to be all the points that lie nearest to it.", "In its projected form, r²SCAN sees the spin density only along the direction that is being tested, so a tilt of the spins away from that direction has no exchange field. Symmetry lets the spins cant when they lie along some of these directions. The projected form leaves out the energy of that canting, which can exceed the whole anisotropy, and reverse its sign.", "The finest k-mesh has 3,456 points. The directions' energies are summed on it by tetrahedra, which have no smearing but converge more slowly with the k-mesh. The density, the spin and orbital moments and the elements' shares have a Gaussian smearing of 0.1 eV. The PAW data and the cutoff, of 495 eV, are the defaults of the DFT code.", "The remaining notes are on the crystal's structure and ground state.", "Another structure of this formula, one from OQMD in space group Ama2, lies 9 meV per atom below the crystal."]}, "run_times": {"this_property": ["r²SCAN single point (8 atoms, 432 k-points, spin-polarised): 9 s on 4 vCPUs (Intel Xeon).", "NumPy and SciPy, dipolar sum over the spin density: 2 s on 4 vCPUs (Intel Xeon).", "r²SCAN single point with force-theorem magnetic anisotropy, continued from the converged state (8 atoms, 432 k-points, 3,456-point k-mesh for the non-self-consistent bands, spin-polarised): 84 s on 4 vCPUs (Intel Xeon).", "Together these used 6.3 vCPU-minutes."]}}